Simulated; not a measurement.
{"formula": "Sr2Co(BO3)2", "space_group": "C2/m", "property": "magnetic ground state among collinear orders", "method": {"name": "r²SCAN+U (U = 2.3 eV on Co)", "program": "dft", "known_error": "On oxides and halides with a U in our tests, it told rightly whether a magnet has a net moment or is an antiferromagnet in 158 of 184, missed measured ordered moments by 0.3 μB on average, and gave an order to 10 of 11 that really have none."}, "notes": ["The moments are spins alone, and a site's is that within a sphere whose radius is about 0.4 of its atom's shortest bond.", "In our tests on oxides, the gap in r²SCAN with a U missed measured ones by 0.5 eV on average, and was about as often too wide as too narrow."], "caution": "Some of these results are doubtful; see the notes after them.", "structure": {"cell": {"a": 9.06, "b": 5.142, "c": 6.119, "beta": 118.12}, "sites": [["Sr", "4i", 0.2077, 0, 0.6862], ["Co", "2a", 0, 0, 0], ["B", "4i", 0.4407, 0, 0.2377], ["O", "4i", 0.2721, 0, 0.1599], ["O", "8j", 0.0285, 0.269, 0.2752]], "relaxed_in": "r²SCAN+U (U = 2.3 eV on Co)", "starting_structure": "a calculated one from the Open Quantum Materials Database"}, "values": {"magnetic_order": "antiferromagnetic", "kind_of_order_is_decided_in_this_method": true, "net_moment_μB_per_formula_unit": 0.0, "site_moments_μB": {"Co": [2.63, -2.63]}, "list_of_orders": [{"order": "the ground state's order (spins opposed in all of the Co–Co pairs at 5.14 Å, half at 5.21 Å and all at 6.12 Å)", "energy_meV_per_magnetic_atom": -6.5}, {"order": "spins opposed in all of the Co–Co pairs at 5.14 Å, half at 5.21 Å and none at 6.12 Å", "energy_meV_per_magnetic_atom": -6.0}, {"order": "spins opposed in none of the Co–Co pairs at 5.14 Å, none at 5.21 Å and all at 6.12 Å", "energy_meV_per_magnetic_atom": -0.9}, {"order": "spins opposed in none of the Co–Co pairs at 5.14 Å, all at 5.21 Å and all at 6.12 Å", "energy_meV_per_magnetic_atom": -0.6}, {"order": "parallel spins", "energy_meV_per_magnetic_atom": 0}]}, "ground_state": {"method": "r²SCAN+U", "program": "dft", "energy_above_hull_meV_per_atom": 0}, "notes_on_the_results": {"notes": ["By their coarse meshes of k-points, the list's energies can be several meV off.", "Spins are opposed in all of the Co–Co pairs at 5.14 Å and in half at 5.21 Å. The spins form alternating (1 1 −1) layers, 3.9 Å apart.", "This is the lowest state found from seven collinear starts. The list's distances and energies, per Co, are from rougher runs with fewer k-points, on the structure relaxed from parallel spins. With the full k-points, and relaxed only where that promised a gain, this state lies 5.6 meV per Co below parallel spins. The list leaves out further states, from −0.2 up.", "The electrons with a U may settle in several states, and this is the lowest that a search found in this cell. The orbitals with a U have less symmetry than the starting structure, and the atoms were free to follow."]}}